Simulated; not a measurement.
{"title": "CH₃* + H* → CH₄(g), at the two atoms of one dimer (Ge–CH₃ and Ge–H) on otherwise H-covered Ge(001)-2×1", "sort": "recombinative desorption", "process": "epitaxy on Ge from the vapour, or its doping, pretreatment or contamination", "equation": "CH₃* + H* → CH₄(g)", "surface": "H-covered Ge(001)-2×1: rows of dimers, eight to a cell. Each dangling bond bears H, except at the reacting site. The site is the two atoms of one dimer (Ge and Ge), of which the first bears CH₃ and the second H. In the equation, * marks a group on the surface.", "series": [{"series": "recombinative desorption, as the reaction changes (crystal: Ge; face: (001)-2×1; cover of the other sites: H; site: the two atoms of one dimer)", "what_changes": "the reaction", "here": "CH₃* + H* → CH₄(g), at the two atoms of one dimer (Ge–CH₃ and Ge–H)"}, {"series": "recombinative desorption, as the crystal changes (reaction: CH₃* + H* → CH₄(g); face: (001)-2×1; cover of the other sites: H; site: the two atoms of one dimer)", "what_changes": "the crystal", "here": "Ge, at the two atoms of one dimer (Ge–CH₃ and Ge–H)"}, {"series": "recombinative desorption, as the cover of the other sites changes (reaction: CH₃* + H* → CH₄(g); crystal: Ge; face: (001)-2×1; at the two atoms of one dimer (Ge–CH₃ and Ge–H))", "what_changes": "the cover of the other sites", "here": "H"}, {"series": "recombinative desorption, as the face changes (reaction: CH₃* + H* → CH₄(g); crystal: Ge; cover of the other sites: H)", "what_changes": "the face", "here": "(001)-2×1, at the two atoms of one dimer (Ge–CH₃ and Ge–H)"}, {"series": "recombinative desorption, as the site changes (reaction: CH₃* + H* → CH₄(g); crystal: Ge; face: (001)-2×1; cover of the other sites: H)", "what_changes": "the site", "here": "at the two atoms of one dimer (Ge–CH₃ and Ge–H)"}, {"series": "recombinative desorption, as the site's atoms change (reaction: CH₃* + H* → CH₄(g); crystal: Ge; face: (001)-2×1; cover of the other sites: H; site: the two atoms of one dimer)", "what_changes": "the site's atoms", "here": "at the two atoms of one dimer (Ge–CH₃ and Ge–H)"}], "method": {"slab": "The slab has 7 atomic layers, and was built at the bulk's r²SCAN+rVV10 lattice constants. Its lowest two layers are held, as is the underside's ending of H. The top's reconstruction and cover were chosen, and weren't tested against others. For this record DFT relaxed all but the 64 held atoms of the slab's 163 (Ge₁₁₂CH₅₀), in a periodic cell of 16.00 by 16.00 Å at 90° (2.56 nm²) that is 25 Å high.", "dft": "Plane-wave PAW DFT in our DFT code, with a cutoff of 510 eV (around which the plane waves fade out), the single k-point (0.25, 0.25), Gaussian smearing of 0.02 eV and a dipole correction. Each gas is one molecule in a box, at the same cutoff. Structures were converged on r²SCAN+rVV10's own forces, to 0.03 eV/Å unless a doubt says otherwise, by our optimiser, in which a learned potential only chooses the next point. Each energy is then a single point with a search for lower electronic states, magnetic ones included. The values in HSE06-D3(BJ), rev-vdW-DF2 and RPBE are such single points on r²SCAN+rVV10's structures, and not those methods' own minima or saddles. RPBE has no dispersion term, so can put a state that dispersion binds, as it does a large adsorbed molecule, far too high.", "search": "Paths were searched with the potential PET-MAD (PET-MAD-S 1.6, learned from r²SCAN without spin), with D3(BJ) added. From 2 choices of reacting atoms it relaxed 190 poses with the bonds half made, tried to climb from 8 of them to saddles, and drove the bonds from 20 other starts, and found 9 paths, repeats included. One of the lowest paths was then tried in DFT. Each saddle has a negative curvature in DFT, and was followed down on both sides. A lower path, or another reaction altogether, may exist.", "clusters": "A value “on a cluster” is the slab's in HSE06-D3(BJ), plus the named method's less HSE06-D3(BJ)'s on CH16Ge9, which is cut from each structure around the reacting atoms, with H on its 12 cut bonds. A gas is its own cluster. Those runs are our DFT code's, all-electron and scalar-relativistic, with the functionals in x2c-TZVPPall with added diffuse functions, and with no counterpoise correction. Whatever the cluster leaves out, such as most of a molecule's binding by dispersion, stays the hybrid's. As a test of the cut, the change from r²SCAN+rVV10 to HSE06-D3(BJ) in the barrier differs by 0.00 eV between cluster and slab, or 0% of that value.", "zero_point_terms": "They are harmonic, from the vibrations of 11 atoms at and around the reacting bonds, with all the others held. Each is for r²SCAN+rVV10's own states, and needn't suit a method whose value is between others.", "warnings": "The optimiser's points go through the program's interface for dynamics, which can warn of a trajectory's energy whenever the search jumps to an unrelated structure. A real change of electronic state at a given structure shows against its single point, and is then listed as a doubt."}, "known_errors": ["This sort of step missed our check against measurements. Against 6 measured barriers to the desorption of H₂ from Si, Ge and diamond, and of HCl and HBr from Ge, with zero-point terms added and the lowest of our mechanisms for each, r²SCAN+rVV10 was off by 0.33 eV on average (15% of their mean size), and too high in 4. On the same structures the error was 0.34 eV (15%) in HSE06-D3(BJ), 0.43 eV (19%) in rev-vdW-DF2, 0.49 eV (21%) in RPBE. Of 8 differences over 0.3 eV between those cases, r²SCAN+rVV10 had the right sign in 8, and was off by 0.63 eV (39%) on average. Most of the references rest on desorption peaks with an assumed prefactor, and are uncertain by about 15%. The largest misses, on diamond, are each for one mechanism. ", "In 94 random steps of this kind, a second search with two to four times the tries found a path more than 0.1 eV lower, or one with no barrier, in 6, where barriers averaged 1.0 eV. Six slower ones hadn't ended, and neither search can find a mechanism that wasn't among its routes.", "On our structures, mostly of non-metals, VASP's single points repeated 133 of r²SCAN+rVV10's barriers to 0.008 eV on average (1% of their mean size), and 159 reaction energies to 0.012 eV (1%). A finer k-mesh moved such values by under 0.01 eV on average (under 1%), and by 0.17 eV at most.", "Energies are electronic ones, extrapolated to no smearing, with no zero-point, thermal or entropy terms and no spin–orbit coupling. They hold for this slab and coverage, and the slab's size wasn't varied for this case."], "reacting_bonds": {"site_and_mechanism": "the two groups join and leave", "bonds_to_form": ["C160–H159"], "bonds_to_break": ["Ge11–C160", "Ge12–H159"], "pairs_that_the_search_drew_together": ["Ge11–H159"]}, "outcome": "One saddle was found on the path.", "values": [{"quantity": "barrier", "definition": "The energy of the saddle less that of the surface before the step.", "eV": {"r²SCAN+rVV10": 2.4, "HSE06-D3(BJ)": 2.45, "rev-vdW-DF2": 2.14, "RPBE": 2.2, "ωB97M-V on a cluster": 2.74}, "agreement": "The slab's 3 methods with dispersion span 0.31 eV, or 13% of r²SCAN+rVV10's value.", "zero_point_term_to_add_eV": {"r²SCAN+rVV10": -0.1}}, {"quantity": "reverse barrier", "definition": "The energy of the saddle less that of the path's end.", "eV": {"r²SCAN+rVV10": 1.51, "HSE06-D3(BJ)": 1.61, "rev-vdW-DF2": 1.62, "RPBE": 1.75, "ωB97M-V on a cluster": 1.79}, "agreement": "The slab's 3 methods with dispersion span 0.11 eV, or 7% of r²SCAN+rVV10's value.", "zero_point_term_to_add_eV": {"r²SCAN+rVV10": -0.14}}, {"quantity": "reaction energy", "definition": "The energy of the products apart less that of the surface before the step. It's negative where the step releases energy. The surface after is the lowest of 3 relaxed forms.", "eV": {"r²SCAN+rVV10": 1.05, "HSE06-D3(BJ)": 1.05, "rev-vdW-DF2": 0.67, "RPBE": 0.37, "ωB97M-V on a cluster": 1.15}, "agreement": "The slab's 3 methods with dispersion agree on the sign, and span 0.38 eV, or 36% of r²SCAN+rVV10's value. RPBE, without dispersion, has the same sign as r²SCAN+rVV10.", "zero_point_term_to_add_eV": {"r²SCAN+rVV10": 0.01}}, {"quantity": "reaction energy before anything leaves", "definition": "The energy of the path's end less that of the surface before the step.", "eV": {"r²SCAN+rVV10": 0.89, "HSE06-D3(BJ)": 0.85, "rev-vdW-DF2": 0.52, "RPBE": 0.45, "ωB97M-V on a cluster": 0.95}, "agreement": "The slab's 3 methods with dispersion agree on the sign, and span 0.37 eV, or 42% of r²SCAN+rVV10's value. RPBE, without dispersion, has the same sign as r²SCAN+rVV10.", "zero_point_term_to_add_eV": {"r²SCAN+rVV10": 0.04}}, {"quantity": "desorption energy of what leaves", "definition": "The energy of the products apart less that of the path's end. It includes the surface's relaxation afterwards, and no barrier to it was searched for.", "eV": {"r²SCAN+rVV10": 0.16, "HSE06-D3(BJ)": 0.21, "rev-vdW-DF2": 0.15, "RPBE": -0.08, "ωB97M-V on a cluster": 0.21}, "agreement": "The slab's 3 methods with dispersion agree on the sign, and span 0.06 eV, or 38% of r²SCAN+rVV10's value. RPBE, without dispersion, has the opposite sign to r²SCAN+rVV10.", "zero_point_term_to_add_eV": {"r²SCAN+rVV10": -0.03}}], "rate_constants": {"about": "log₁₀ of rates in s⁻¹ over one saddle at one site, by harmonic transition-state theory. Each takes its method's energies, and r²SCAN+rVV10's quantum vibrations of the atoms that the zero-point terms cover, with those under 50 cm⁻¹ raised to that. The spread is that of the methods with dispersion. It isn't the whole error, since tunnelling, other paths, anharmonic motion and the other atoms' entropy are left out. None is given where a barrier is too low for the theory, or from a molecule that the method binds by under 3kT. They haven't been checked against measurements, and aren't rates of growth or etching.", "tables": [{"of": "From the surface before the step over the saddle.", "rates": [{"celsius": 300, "log10_per_second": {"r²SCAN+rVV10": -6.9, "HSE06-D3(BJ)": -7.3, "rev-vdW-DF2": -4.6, "RPBE": -5.1, "ωB97M-V on a cluster": -9.8}, "spread_in_decades": 5.2}, {"celsius": 400, "log10_per_second": {"r²SCAN+rVV10": -3.8, "HSE06-D3(BJ)": -4.2, "rev-vdW-DF2": -1.9, "RPBE": -2.3, "ωB97M-V on a cluster": -6.3}, "spread_in_decades": 4.4}, {"celsius": 500, "log10_per_second": {"r²SCAN+rVV10": -1.5, "HSE06-D3(BJ)": -1.9, "rev-vdW-DF2": 0.2, "RPBE": -0.2, "ωB97M-V on a cluster": -3.7}, "spread_in_decades": 3.9}]}, {"of": "Backwards from the path's end over the saddle. The molecule can desorb instead, so this doesn't rank gases by how readily they react.", "rates": [{"celsius": 300, "log10_per_second": {"r²SCAN+rVV10": null, "HSE06-D3(BJ)": -2.1, "rev-vdW-DF2": null, "RPBE": null, "ωB97M-V on a cluster": -3.7}}, {"celsius": 400, "log10_per_second": {"r²SCAN+rVV10": null, "HSE06-D3(BJ)": -0.2, "rev-vdW-DF2": null, "RPBE": null, "ωB97M-V on a cluster": -1.5}}]}]}, "states": {"about": "All of these are r²SCAN+rVV10's, unless a key names another method. An atom's number is its place in the cell, and a bonded neighbour is any atom within about 1.3 times the sum of the covalent radii, which at a saddle can be a mere contact. Energies count from the surface before the step, with any arriving gas far away. An imaginary wavenumber is from DFT's curvature along a direction that the optimiser's model gave, so its size is a lower limit. Stiff vibrations are the harmonic ones above 1300 cm⁻¹, of the atoms around the reacting bonds alone. Bader's charges are left out where their basins were doubtful, and on a slab with covalent bonds between like atoms, where their signs can mislead. Löwdin's are on another scale, and are too positive by the electrons that their orbitals miss, as their mean shows. A slab's gap and edges are those of the whole thin slab at its k-points, surface states and underside included, so they aren't the material's own. Those points omit Γ, so they can overstate even the slab's gap, and serve only to compare states. Where a molecule has no bound empty level, its LUMO is a state of its box. The dipole is the whole cell's, and is positive where its positive end is on top.", "in_order": [{"state": "the surface before the step", "is": "a minimum", "energy_eV": 0.0, "lengths_Å": {"C160–H159": 3.78, "Ge11–C160": 1.97, "Ge12–H159": 1.54, "Ge11–H159": 3.36}, "stiff_vibrations_per_cm": [1450, 1451, 2040, 3037, 3128, 3130], "bonded_neighbours_Å": {"Ge11": "C160 1.97, Ge23 2.45, Ge27 2.45, Ge12 2.50", "Ge12": "H159 1.54, Ge28 2.45, Ge24 2.45, Ge11 2.50", "H159": "Ge12 1.54", "C160": "H162 1.09, H163 1.09, H161 1.09, Ge11 1.97"}, "loewdin_charges_e": {"Ge11": 0.3, "Ge12": 0.08, "H159": -0.02, "C160": -0.68, "mean of all atoms": 0.03}, "gap_eV": {"r²SCAN+rVV10": 1.78, "HSE06-D3(BJ)": 2.17}, "band_edges_from_the_vacuum_eV": {"r²SCAN+rVV10": {"highest_filled": -5.04, "lowest_empty": -3.26}, "HSE06-D3(BJ)": {"highest_filled": -5.22, "lowest_empty": -3.05}}, "dipole_e_Å": 0.3}, {"state": "the path's start", "is": "a minimum", "energy_eV": 0.0, "lengths_Å": {"C160–H159": 3.76, "Ge11–C160": 1.97, "Ge12–H159": 1.54, "Ge11–H159": 3.35}}, {"state": "the saddle", "is": "a saddle", "energy_eV": 2.4, "lengths_Å": {"C160–H159": 1.49, "Ge11–C160": 2.2, "Ge12–H159": 1.92, "Ge11–H159": 1.8}, "angles_deg": {"Ge11–C160–H159": 54, "Ge12–H159–C160": 172}, "imaginary_wavenumber_per_cm": 1312, "stiff_vibrations_per_cm": [1339, 1429, 1457, 3010, 3092, 3144], "bonded_neighbours_Å": {"Ge11": "H159 1.80, C160 2.20, Ge27 2.45, Ge23 2.45, Ge12 2.58", "Ge12": "H159 1.92, Ge28 2.49, Ge24 2.49, Ge11 2.58", "H159": "Ge11 1.80, Ge12 1.92", "C160": "H161 1.09, H163 1.09, H162 1.09, Ge11 2.20"}, "loewdin_charges_e": {"Ge11": 0.27, "Ge12": -0.16, "H159": 0.18, "C160": -0.66, "mean of all atoms": 0.03}, "gap_eV": {"r²SCAN+rVV10": 1.75, "HSE06-D3(BJ)": 2.13}, "dipole_e_Å": 0.35}, {"state": "the path's end", "is": "a minimum", "energy_eV": 0.89, "lengths_Å": {"C160–H159": 1.09, "Ge11–C160": 3.45, "Ge12–H159": 3.99, "Ge11–H159": 2.96}, "bonded_neighbours_Å": {"Ge11": "Ge23 2.44, Ge27 2.44, Ge12 2.50", "Ge12": "Ge11 2.50, Ge24 2.53, Ge28 2.53", "H159": "C160 1.09", "C160": "H161 1.09, H163 1.09, H162 1.09, H159 1.09"}, "loewdin_charges_e": {"Ge11": 0.22, "Ge12": -0.11, "H159": 0.2, "C160": -0.64, "mean of all atoms": 0.03}, "gap_eV": {"r²SCAN+rVV10": 1.21, "HSE06-D3(BJ)": 1.59}, "dipole_e_Å": 0.2}, {"state": "the surface after the step", "is": "a minimum", "bonded_neighbours_Å": {"Ge11": "Ge23 2.44, Ge27 2.44, Ge12 2.50", "Ge12": "Ge11 2.50, Ge28 2.52, Ge24 2.52"}, "loewdin_charges_e": {"Ge11": 0.21, "Ge12": -0.1, "mean of all atoms": 0.03}, "gap_eV": {"r²SCAN+rVV10": 1.12, "HSE06-D3(BJ)": 1.5}, "band_edges_from_the_vacuum_eV": {"r²SCAN+rVV10": {"highest_filled": -5.08, "lowest_empty": -3.96}, "HSE06-D3(BJ)": {"highest_filled": -5.24, "lowest_empty": -3.74}}, "dipole_e_Å": 0.15}, {"state": "the leaving gas", "is": "a molecule of CH₄", "lengths_Å": {"C160–H159": 1.09}, "bonded_neighbours_Å": {"H159": "C160 1.09", "C160": "H161 1.09, H159 1.09, H162 1.09, H163 1.09"}, "loewdin_charges_e": {"H159": 0.21, "C160": -0.65, "mean of all atoms": 0.04}, "homo_lumo_gap_eV": {"r²SCAN+rVV10": 9.73, "HSE06-D3(BJ)": 10.18}}]}, "structures": {"about": "Positions in Å of the reacting groups and the atoms that hold them, with the vacuum along +z. The slab is periodic in its plane, so two bonded atoms may be printed a cell apart. The minima and saddles are r²SCAN+rVV10's.", "the path's start": "Ge11 8.74 8.00 15.36; Ge12 11.24 8.00 15.33; Ge23 8.12 6.01 14.07; Ge24 11.88 6.00 14.07; Ge27 8.12 9.99 14.07; Ge28 11.88 10.00 14.07; H159 11.78 8.00 16.78; C160 8.05 8.00 17.20; H161 8.39 8.90 17.72; H162 6.96 7.99 17.18; H163 8.41 7.12 17.73", "the saddle": "Ge11 8.90 8.00 15.10; Ge12 11.44 8.00 15.61; Ge23 8.11 5.93 14.05; Ge24 11.88 6.06 14.11; Ge27 8.11 10.07 14.05; Ge28 11.88 9.94 14.11; H159 9.82 8.00 16.64; C160 8.45 8.01 17.25; H161 8.67 8.93 17.79; H162 7.38 7.97 17.06; H163 8.72 7.13 17.84", "the path's end": "Ge11 9.10 8.00 14.95; Ge12 11.47 8.00 15.74; Ge23 8.10 5.96 14.06; Ge24 11.88 6.10 14.13; Ge27 8.10 10.04 14.06; Ge28 11.88 9.91 14.14; H159 7.99 7.87 17.69; C160 6.91 7.91 17.62; H161 6.55 8.85 18.03; H162 6.59 7.83 16.58; H163 6.48 7.08 18.18"}, "run_times": ["relaxations with the learned potential PET-MAD and D3(BJ) (163 atoms): 30 s on 8 vCPUs (Intel Xeon).", "search for the step's paths with the learned potential PET-MAD and D3(BJ) (163 atoms): 6,073 s on 16 vCPUs (AMD EPYC).", "r²SCAN+rVV10 relaxation in our DFT code, with the learned potential PET-MAD choosing the steps, 4 runs (158 to 163 atoms): 105 to 291 s each on 16 vCPUs (AMD EPYC, Intel Xeon).", "r²SCAN+rVV10 single point in our DFT code, with a search for lower electronic states, 8 runs (158 to 163 atoms): 195 to 1,331 s each on 16 vCPUs (AMD EPYC, Intel Xeon).", "r²SCAN+rVV10 search for saddles and their ends in our DFT code, with the learned potential PET-MAD choosing the steps (163 atoms): 1,086 s on 16 vCPUs (AMD EPYC).", "r²SCAN+rVV10 relaxation of a molecule in our DFT code, with the learned potential PET-MAD choosing the steps (5 atoms): 35 s on 8 vCPUs (Intel Xeon).", "r²SCAN+rVV10 single point of a molecule in our DFT code, with a search for lower electronic states (5 atoms): 24 s on 8 vCPUs (Intel Xeon).", "rev-vdW-DF2 single point of a molecule in our DFT code, with a search for lower electronic states (5 atoms): 18 s on 8 vCPUs (AMD EPYC).", "RPBE single point of a molecule in our DFT code, with a search for lower electronic states (5 atoms): 10 s on 8 vCPUs (AMD EPYC).", "HSE06-D3(BJ) single point of a molecule in our DFT code, with a search for lower electronic states (5 atoms): 18 s on 8 vCPUs (AMD EPYC).", "rev-vdW-DF2 single point in our DFT code, with a search for lower electronic states (163 atoms): 261 s on 16 vCPUs (AMD EPYC).", "RPBE single point in our DFT code, with a search for lower electronic states (163 atoms): 265 s on 16 vCPUs (Intel Xeon).", "HSE06-D3(BJ) single point in our DFT code, with a search for lower electronic states (163 atoms): 40 s on one H100.", "rev-vdW-DF2 single points on 3 structures in our DFT code, with a search for lower electronic states (163 atoms): 616 s on 16 vCPUs (AMD EPYC).", "RPBE single points on 3 structures in our DFT code, with a search for lower electronic states (163 atoms): 740 s on 16 vCPUs (AMD EPYC).", "HSE06-D3(BJ) single points on 3 structures in our DFT code, with a search for lower electronic states (163 atoms): 113 s on one H100.", "r²SCAN+rVV10 force constants by finite differences in our DFT code, 4 runs (158 to 163 atoms): 1,255 to 4,377 s each on 16 vCPUs (AMD EPYC, Intel Xeon, Intel Xeon 6975P-C).", "r²SCAN+rVV10 force constants by finite differences in our DFT code (5 atoms): 104 s on 8 vCPUs (Intel Xeon).", "single points of a molecule or a capped cluster in HSE06-D3(BJ), ωB97M-V, r²SCAN+rVV10, in a triple-zeta basis, in our DFT code, 3 runs (26 atoms): 35 to 41 s each on 16 vCPUs (AMD EPYC, Intel Xeon 6975P-C).", "single points of a molecule or a capped cluster in HSE06-D3(BJ), ωB97M-V, r²SCAN+rVV10, in a triple-zeta basis, in our DFT code, 2 runs (5 to 21 atoms): 3 to 49 s each on 8 vCPUs (AMD EPYC 9755)."]}